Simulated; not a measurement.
{"formula": "Ag2BeGeS4", "space_group": "I-4", "property": "self-trapping of a carrier as a small polaron", "of": {"carrier": "hole"}, "method": {"name": "r²SCAN supercell at one k-point, searched from several distortions in PBEsol, with the carrier's self-interaction avoided by taking its energy from an orbital of the distorted, neutral cell and its forces from a run with a twentieth of it", "program": "VASP 6.6.1, with our DFT code for the permittivities", "known_error": "In 34 cases in oxides and halides, of which only three were free holes, it agreed with measurement on whether a carrier traps itself."}, "notes": ["A starting distortion around a single atom was calculated for S and Ag, and for no other element.", "Only a few of the crystal's bonds and sites were distorted, so a trap elsewhere isn't ruled out.", "The remaining notes are on the crystal's structure and ground state.", "r²SCAN puts Cu's and Ag's filled d levels too high, so such a compound's gap is typically 0.6 to 1.1 eV too narrow, and can close."], "structure": {"cell": {"a": 5.67, "c": 9.837}, "sites": [["Ag", "2a", 0, 0, 0], ["Ag", "2c", 0, 0.5, 0.25], ["Be", "2b", 0, 0, 0.5], ["Ge", "2d", 0, 0.5, 0.75], ["S", "8g", 0.194, 0.2426, 0.6193]], "relaxed_in": "r²SCAN", "starting_structure": "a calculated one, made by putting other elements into a structure from the Materials Project or the Crystallography Open Database and relaxing it with the learned potential PET-OMat"}, "values": {"trapping_energy_eV": 0.0}, "ground_state": {"method": "r²SCAN", "program": "our DFT code", "energy_above_hull_meV_per_atom": 0, "magnetic_order": "none"}, "notes_on_the_results": {"notes": ["The supercell has 48 atoms, and its images lie 10.2 Å apart. In that cell, at one mean-value k-point, away from Γ, VASP relaxed five starting distortions with PBEsol, in which none bound the hole, and then the likeliest of them with r²SCAN. In r²SCAN, at that k-point, the undistorted cell's highest filled orbital is 50% on S and 48% on Ag, counting only what lies within spheres about the atoms.", "No self-trapped hole was found. From the likeliest starting structure it spread too far to count as localised in both functionals, even when the forces that it exerts on the atoms were artificially increased. So the trapping energy is given as 0. A large polaron, wider than the cell, isn't ruled out."]}, "run_times": {"this_property": ["Our DFT code, r²SCAN single point (8 atoms, 4×4×4 k-mesh): 5 s on 4 vCPUs (AMD EPYC).", "Our DFT code, r²SCAN DFPT Γ-point phonons, permittivity and Born charges with their ground state (8 atoms, 5×5×5 k-mesh, further k-points of its own for the field's response): 27 s on 16 vCPUs (AMD EPYC).", "pydefect, finite-size charge corrections, 2 runs: 2 s each on 4 vCPUs (AMD EPYC)."]}}